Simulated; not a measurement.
{"material": "amorphous Sb₁₁Te₅₀Se₃₉", "nominal_atomic_percent": {"Sb": 11.0, "Se": 39.0, "Te": 50.0}, "how_its_cells_were_made": "A learned potential (a NEP) cooled 6 melts of about 100 atoms (starting temperature 1200 K) at 0.7 K/ps, under 0.3 GPa, and another, PET-MAD, annealed them. VASP, in r²SCAN+rVV10 without spin, then relaxed each glass's atoms and volume at 0 K. The melts were cooled under a load, which was chosen to bring six trial glasses near their measured densities. So fast a quench leaves more disorder than a real glass has, and the composition may really crystallise or unmix.", "cell": "Number 6 of 6. One cell's values scatter about the glass's.", "atoms_in_the_cell": {"Sb": 12, "Se": 40, "Te": 51}, "structure": {"method": "A learned potential's quench, last relaxed in r²SCAN+rVV10 by our DFT code.", "cubic_cell_side_angstrom": 15.041, "positions_angstrom": {"Sb": [[14.62, 12.36, 14.09], [12.55, 1.0, 7.76], [9.73, 3.76, 6.89], [13.65, 4.8, 9.31], [10.95, 14.59, 10.92], [6.4, 8.73, 14.68], [2.8, 14.03, 13.08], [0.57, 1.86, 10.63], [11.84, 14.52, 14.65], [9.19, 6.29, 13.11], [9.9, 7.46, 9.41], [9.18, 8.16, 2.01]], "Se": [[2.13, 3.79, 11.65], [14.73, 9.73, 1.84], [2.33, 13.37, 10.58], [4.47, 3.31, 11.36], [9.49, 10.16, 3.65], [14.02, 3.66, 11.65], [6.56, 6.05, 7.14], [13.39, 14.84, 9.96], [7.97, 9.11, 7.18], [5.15, 12.18, 13.02], [0.55, 14.04, 5.22], [0.66, 6.4, 9.67], [11.54, 1.48, 12.63], [2.94, 4.04, 15.03], [6.71, 6.15, 14.11], [6.6, 8.11, 2.16], [12.25, 11.21, 5.73], [8.12, 7.88, 11.26], [11.18, 12.57, 12.56], [8.78, 4.14, 11.7], [3.65, 8.76, 0.28], [5.1, 2.47, 7.2], [4.08, 13.28, 4.14], [0.08, 2.8, 8.25], [11.02, 2.7, 9.05], [11.72, 6.55, 11.05], [4.63, 9.03, 12.08], [0.1, 3.74, 2.43], [8.02, 4.92, 8.71], [2.12, 11.71, 14.04], [0.13, 14.78, 13.47], [14.16, 11.61, 11.2], [12.77, 1.58, 1.16], [14.85, 5.14, 5.98], [11.55, 5.78, 6.89], [9.33, 9.42, 14.86], [10.05, 3.86, 0.21], [6.76, 12.78, 7.76], [10.39, 14.51, 7.22], [9.43, 15.04, 0.41]], "Te": [[9.09, 2.27, 13.62], [0.35, 4.2, 15.02], [10.48, 1.25, 2.94], [8.16, 5.54, 4.68], [7.65, 0.83, 3.72], [3.51, 0.57, 7.86], [4.23, 10.41, 6.48], [10.69, 6.64, 4.61], [5.34, 0.1, 10.43], [14.6, 8.51, 8.79], [13.36, 11.75, 7.95], [7.74, 13.19, 4.49], [0.79, 8.86, 5.95], [8.41, 11.9, 2.08], [12.49, 4.83, 2.95], [7.39, 1.3, 6.99], [5.85, 12.26, 10.28], [14.64, 12.89, 2.07], [4.41, 6.56, 8.72], [3.79, 5.76, 1.65], [0.75, 8.54, 13.16], [0.34, 7.42, 0.6], [12.16, 2.63, 4.8], [10.92, 10.27, 9.72], [5.58, 5.63, 11.28], [7.29, 13.42, 13.82], [4.78, 4.03, 3.57], [6.08, 2.55, 14.91], [3.15, 6.99, 12.31], [7.27, 3.74, 2.15], [3.3, 7.69, 5.69], [1.47, 10.94, 10.27], [7.73, 1.21, 9.87], [11.36, 13.59, 4.98], [12.67, 6.77, 0.29], [8.59, 12.12, 11.47], [12.96, 9.09, 11.32], [14.92, 0.78, 2.25], [3.17, 12.57, 1.75], [14.35, 7.07, 4.36], [1.01, 12.62, 7.36], [1.77, 1.25, 5.52], [3.05, 9.81, 2.45], [12.18, 9.61, 0.9], [5.44, 15.01, 0.66], [4.66, 9.4, 9.36], [8.9, 11.49, 7.47], [11.84, 12.55, 1.94], [6.49, 9.53, 5.15], [3.88, 0.7, 3.51], [2.34, 4.82, 5.68]]}}, "density": {"method": "The volume that VASP's r²SCAN+rVV10 gave after the learned potential's quench.", "known_error": "It was about 4% under the measured density in 32 chalcogenide glasses and films.", "g_per_cm3": 5.43}, "thermal_conductivity": {"method": "Calculated by the harmonic theory of Allen and Feldman, in r²SCAN+rVV10 without spin, by our plane-wave PAW DFT code. That relaxed the cell's atoms again at its volume, to 0.003 eV/Å, and found its force constants by perturbation theory, at 300 eV and Γ. They were interpolated to 4×4×4 wavevectors. The long-ranged forces of the Born charges are left out in this cell, where the filled and empty levels at that k-point, which may be a defect's, lie within 0.5 eV, and the levels there are smeared by 0.05 eV. A mode's diffusivity sums its couplings to the others by the heat flux, and we gave that sum's delta function a Gaussian's standard deviation of 0.28 meV, which is four spacings of the lower half of the modes. The modes have Bose–Einstein statistics, and the structure is frozen at every temperature. Anharmonicity, the long free paths of sound waves, any electrons' heat and a film's interfaces are left out.", "known_error": "It usually reads low, and it failed its check on changes. For about 35 chalcogenide glasses and films at room temperature, it gave a median of about 0.75 of the measured value, and 0.6 to 1.15 for eight in ten. Most bulk selenides read about 0.7, as did Ge₂Sb₂Te₅, the best-measured film, while one laboratory's films and two Te-rich glasses mostly read high. It followed the changes among bulk Ge–Ga–Se glasses, but among like tellurides it did worse than assuming none. Other temperatures are unchecked, and many such glasses soften or crystallise below 600 K.", "cautions": ["Some of these results are doubtful; see the notes after them."], "at_300_k_w_per_m_k": 0.166, "along_x_y_and_z_at_300_k_w_per_m_k": [0.172, 0.166, 0.159], "by_temperature_w_per_m_k": {"100 K": 0.155, "150 K": 0.162, "200 K": 0.164, "250 K": 0.165, "300 K": 0.166, "400 K": 0.166, "500 K": 0.167, "600 K": 0.167}, "notes_on_the_results": {"cautions": ["In this cell, some interpolated modes away from Γ are imaginary, and are left out."]}}, "run_times": ["r²SCAN+rVV10 relaxation, perturbation theory and Allen–Feldman sums in our DFT code (103 atoms): 3,331 s on 16 vCPUs (AMD EPYC)."]}